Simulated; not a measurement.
{"material": "Pm-3m TaIr₃(100) on R-3m Ti₈C₅(01-12)", "family": "joints between two conductors", "design": {"substrate": "Ti8C5", "film": "TaIr3", "fit": 1}, "method": "One abrupt interface between two stoichiometric slabs in vacuum, at 0 K, with the film strained to the substrate. Each crystal was relaxed beforehand in r²SCAN+rVV10 in VASP. The learned potential PET-MAD ranked its faces and endings, and with D3 chose the arrangement, and but for a ferromagnet set the film's thinning and inner displacements and each slab's far face, which DFT holds as they are. r²SCAN+rVV10 in our DFT code (PAW, 480 eV, dipole correction) relaxed up to 6 Å on each side of the interface, and the same atoms of each slab alone, for up to three pairs of endings. The values are those of the pair with the highest work of separation less what its two cuts cost in the potential.", "check_against_measurements": {"summary": "The works were compared with published values for 30 pairs. The 6 pairs of solid elements, whose values rest on estimated surface energies, were 0.27 J/m² off (root mean square), but the 24 of a metal on a carbide, nitride or boride, mostly measured as liquid drops and then raised by 28% (the median by which the solid metals' calculated surface energies exceed their liquids' measured surface tensions), were 1.3 J/m² too high on average, and their differences hardly beat predicting none (1.15 against 1.26 J/m²). The work functions of 41 faces, nearly all of elements, were 0.31 eV off, and 0.11 eV too low on average. Works between other compounds, and the distance, are unchecked. About a fifth of the library was added after this comparison: most of its magnets, ordered alloys and semimetals, every crystal of over 24 atoms, and those with Pr, Nd or a noble gas.", "properties": {"work of separation": {"bar": "missed, with an error in a change of 1.18 J/m², against a bar of 0.45 and 1.44 for predicting no change", "least_change_taken_as_resolved": "1.45 J/m²"}, "contact potential": {"bar": "missed, with an error in a change of 0.41 eV, against a bar of 0.30 and 0.82 for predicting no change", "least_change_taken_as_resolved": "0.45 eV"}}}, "known_limit": "Where a line on other endings gives only their values, their warnings weren't printed. Such an ending may have a field, charge in its bands, next to no gap or rearranged atoms, as about half of those in a test of junctions did.", "warnings": ["Nothing tests whether the two crystals would react, or whether this interface could be grown. Other faces, endings or oxygen contents can give very different values."], "substrate": {"formula": "Ti8C5", "space_group": "R-3m", "lattice_lengths_A": [6.117, 6.117, 14.826], "face": "(01-12)", "cells_in_the_ending": 1, "outer_planes_before_relaxing": "Ti₄C₂, Ti₄C₃ at 2.2 Å", "bare_work_function_eV": 3.69}, "film": {"formula": "TaIr3", "space_group": "Pm-3m", "lattice_lengths_A": [3.886, 3.886, 3.886], "face": "(100)", "cells_in_the_ending": 1, "outer_planes_before_relaxing": "Ir₂, TaIr at 1.9 Å", "bare_work_function_eV": 5.02}, "fit": "5 cells of TaIr₃(100) on 2 of Ti₈C₅(01-12), with [02-1] along [2-201], in 74.3 Å² and 138 atoms; the film is strained by −0.4% and −1.1% in the plane and +0.7% along its normal", "values": {"work_of_separation_J_per_m2": 4.7, "shortest_distance_across_A": 2.07, "contact_potential_eV": 1.33}, "standard_errors": {}, "definitions": {"work_of_separation_J_per_m2": "The energy to part the interface into two relaxed slabs, with the film still strained.", "shortest_distance_across_A": "The shortest distance between an atom of the substrate and one of the film.", "contact_potential_eV": "The film's work function less the substrate's, on the bare faces that join."}, "search": ["the learned potential PET-MAD, with D3's dispersion, relaxed 32 placings of 4 pairs of endings, and has a work of separation of 5.15 J/m² for this one", "Ti₈C₅ ends, before relaxing and in one cell of its face, in Ti₄C₂, Ti₄C₃ at 2.2 Å", "TaIr₃ ends, before relaxing and in one cell of its face, in Ir₂, TaIr at 1.9 Å"], "other_endings": ["in the same DFT with Ti₈C₅ ending in Ti₄C₃, Ti₄C₂ at 2.2 Å, which ranks 0.22 J/m² behind: contact potential +0.96 eV and work of separation 4.48 J/m²", "in the same DFT with TaIr₃ ending in TaIr, Ir₂ at 1.9 Å, which ranks 0.26 J/m² behind: contact potential +1.46 eV and work of separation 4.42 J/m²"], "bonding": "shortest distance across 2.07 Å (Ir–C, the film's atom first); contacts within 1.17 times their covalent radii and 0.7 Å of both atoms' shortest: Ir–C 8.1 per nm² at 2.07–2.37 Å, Ir–Ti 21.5 per nm² at 2.41–3.03 Å", "structure": {"cell_A": [[6.074, 6.117, 0.0], [-6.074, 6.117, 0.0], [0.0, 0.0, 35.84]], "symbols": "Ti Ti C C C Ti Ti Ti Ti C C Ti Ti Ti Ti C C C Ti Ti Ti Ti C C Ti Ti Ti Ti C C C Ti Ti Ti Ti C C Ti Ti Ti Ti C C C Ti Ti Ti Ti C C Ti Ti Ti Ti C C C Ti Ti Ti Ti C C Ti Ti Ti Ti C C C Ti Ti Ti Ti C C Ti Ti Ta Ir Ir Ir Ta Ir Ir Ir Ta Ir Ir Ir Ta Ir Ir Ir Ta Ir Ir Ir Ta Ir Ir Ir Ta Ir Ir Ir Ta Ir Ir Ir Ta Ir Ir Ir Ta Ir Ir Ir Ta Ir Ir Ir Ta Ir Ir Ir Ta Ir Ir Ir Ta Ir Ir Ir Ta Ir Ir Ir", "substrate_atoms": 78, "positions_from_the_learned_potential_A": [[-1.57, 10.65, 6.76], [-1.57, 7.7, 6.76], [2.96, 3.06, 6.62], [-0.13, 6.11, 6.61], [-0.11, 9.17, 6.68], [1.36, 1.58, 6.77], [1.36, 4.53, 6.77], [-0.03, 9.17, 8.83], [2.87, 3.06, 8.84], [1.42, 1.53, 8.83], [1.42, 4.59, 8.83], [-0.03, 6.12, 8.85], [-3.21, 6.12, 8.86], [-4.6, 7.6, 10.92], [1.48, 4.63, 10.92], [-0.08, 6.12, 10.97], [2.96, 3.06, 10.97], [-3.12, 6.12, 10.97], [4.43, 4.63, 11.03], [-1.64, 7.61, 11.03], [-3.04, 6.12, 13.07], [-0.15, 6.12, 13.11], [4.49, 4.59, 13.11], [-1.59, 7.65, 13.12], [-3.02, 9.17, 13.12], [-0.13, 9.17, 13.17], [-1.53, 10.66, 15.17], [-1.53, 7.7, 15.21], [2.98, 3.06, 15.27], [-0.05, 6.13, 15.25], [-0.06, 9.17, 15.27], [1.43, 1.58, 15.39], [1.42, 4.55, 15.3], [0.07, 3.05, 17.42], [3.02, 3.23, 17.35], [1.47, 1.55, 17.63], [1.46, 4.63, 17.36], [5.97, 6.02, 17.35], [-3.22, 6.19, 17.45], [-1.57, 4.53, 6.76], [-1.57, 1.59, 6.76], [2.96, 9.17, 6.62], [5.95, 6.11, 6.61], [-0.11, 3.06, 6.68], [1.36, 7.7, 6.77], [1.36, 10.64, 6.77], [-0.03, 3.06, 8.83], [2.87, 9.17, 8.84], [1.42, 7.64, 8.83], [1.42, 10.7, 8.83], [6.05, 6.12, 8.85], [2.86, 6.12, 8.86], [1.48, 7.6, 10.92], [-4.6, 4.63, 10.92], [5.99, 6.12, 10.97], [2.96, 9.17, 10.97], [2.96, 6.12, 10.97], [-1.64, 4.63, 11.03], [4.43, 7.61, 11.03], [3.03, 6.12, 13.08], [5.92, 6.12, 13.12], [-1.58, 4.58, 13.11], [4.49, 7.64, 13.13], [-3.02, 3.06, 13.13], [-0.13, 3.05, 13.17], [-1.53, 4.54, 15.18], [-1.54, 1.58, 15.22], [2.98, 9.18, 15.27], [6.03, 6.13, 15.26], [-0.05, 3.05, 15.28], [1.42, 7.7, 15.39], [1.41, 10.66, 15.31], [0.07, 9.17, 17.42], [-3.06, 3.2, 17.34], [1.44, 7.68, 17.62], [1.47, 10.74, 17.37], [-0.11, 6.01, 17.34], [2.85, 6.2, 17.44], [0.82, 2.79, 29.23], [-4.04, 6.46, 29.22], [-3.43, 8.3, 27.32], [0.21, 0.95, 27.32], [0.82, 2.79, 25.31], [-4.04, 6.46, 25.35], [-3.44, 8.29, 23.41], [0.21, 0.96, 23.4], [0.79, 2.83, 21.4], [-4.05, 6.42, 21.44], [-3.46, 8.27, 19.56], [0.22, 1.02, 19.53], [-1.61, 7.69, 29.23], [-0.39, 5.23, 29.22], [0.21, 7.07, 27.32], [-2.22, 5.85, 27.32], [-1.61, 7.69, 25.31], [-0.4, 5.24, 25.35], [0.22, 7.08, 23.41], [-2.22, 5.85, 23.4], [-1.61, 7.69, 21.39], [-0.34, 5.25, 21.44], [0.23, 7.1, 19.55], [-2.15, 5.85, 19.54], [-0.4, 11.36, 29.23], [0.82, 8.9, 29.22], [1.43, 10.74, 27.32], [-1.0, 9.52, 27.32], [-0.4, 11.36, 25.31], [0.82, 8.91, 25.35], [1.42, 10.75, 23.42], [-1.01, 9.52, 23.4], [-0.37, 11.36, 21.41], [0.83, 8.95, 21.44], [1.43, 10.74, 19.44], [-1.07, 9.53, 19.55], [-2.83, 4.02, 29.23], [4.46, 7.68, 29.22], [-1.0, 3.4, 27.32], [2.64, 8.3, 27.32], [-2.83, 4.02, 25.31], [4.46, 7.69, 25.35], [-1.01, 3.41, 23.41], [2.64, 8.3, 23.4], [-2.85, 4.01, 21.41], [4.46, 7.69, 21.42], [-1.1, 3.44, 19.53], [2.63, 8.22, 19.53], [2.03, 6.46, 29.23], [3.25, 4.01, 29.22], [3.85, 5.85, 27.32], [1.43, 4.62, 27.32], [2.03, 6.46, 25.31], [3.25, 4.02, 25.35], [3.86, 5.85, 23.4], [1.42, 4.63, 23.42], [2.05, 6.43, 21.41], [3.19, 4.01, 21.45], [3.94, 5.82, 19.53], [1.42, 4.63, 19.44]], "relaxed_positions_A": [[-1.57, 10.65, 6.76], [-1.57, 7.7, 6.76], [2.96, 3.06, 6.62], [-0.13, 6.11, 6.61], [-0.11, 9.17, 6.68], [1.36, 1.58, 6.77], [1.36, 4.53, 6.77], [-0.03, 9.17, 8.83], [2.87, 3.06, 8.84], [1.42, 1.53, 8.83], [1.42, 4.59, 8.83], [-0.03, 6.12, 8.85], [-3.21, 6.12, 8.86], [-4.6, 7.6, 10.92], [1.48, 4.63, 10.92], [-0.08, 6.12, 10.97], [2.96, 3.06, 10.97], [-3.12, 6.12, 10.97], [4.43, 4.63, 11.03], [-1.64, 7.61, 11.03], [-3.04, 6.12, 13.07], [-0.14, 6.12, 13.12], [4.49, 4.59, 13.12], [-1.58, 7.65, 13.13], [-3.02, 9.17, 13.12], [-0.12, 9.17, 13.16], [-1.52, 10.66, 15.19], [-1.52, 7.69, 15.21], [2.99, 3.05, 15.27], [-0.02, 6.13, 15.26], [-0.03, 9.17, 15.27], [1.43, 1.58, 15.44], [1.43, 4.54, 15.36], [0.06, 3.04, 17.44], [3.06, 3.22, 17.39], [1.47, 1.55, 17.65], [1.49, 4.62, 17.42], [5.94, 6.0, 17.39], [-3.21, 6.21, 17.47], [-1.57, 4.53, 6.76], [-1.57, 1.59, 6.76], [2.96, 9.17, 6.62], [5.95, 6.11, 6.61], [-0.11, 3.06, 6.68], [1.36, 7.7, 6.77], [1.36, 10.64, 6.77], [-0.03, 3.06, 8.83], [2.87, 9.17, 8.84], [1.42, 7.64, 8.83], [1.42, 10.7, 8.83], [6.05, 6.12, 8.85], [2.86, 6.12, 8.86], [1.48, 7.6, 10.92], [-4.6, 4.63, 10.92], [5.99, 6.12, 10.97], [2.96, 9.17, 10.97], [2.96, 6.12, 10.97], [-1.64, 4.63, 11.03], [4.43, 7.61, 11.03], [3.03, 6.12, 13.07], [5.94, 6.12, 13.13], [-1.58, 4.59, 13.12], [4.49, 7.64, 13.13], [-3.02, 3.06, 13.13], [-0.12, 3.05, 13.17], [-1.52, 4.55, 15.18], [-1.53, 1.57, 15.21], [3.0, 9.19, 15.28], [6.03, 6.12, 15.27], [-0.03, 3.05, 15.27], [1.44, 7.7, 15.43], [1.43, 10.67, 15.36], [0.08, 9.14, 17.45], [-3.0, 3.21, 17.39], [1.46, 7.67, 17.64], [1.48, 10.73, 17.42], [-0.11, 6.0, 17.38], [2.89, 6.2, 17.46], [0.82, 2.79, 29.28], [-4.04, 6.45, 29.27], [-3.43, 8.29, 27.37], [0.21, 0.95, 27.37], [0.82, 2.79, 25.36], [-4.04, 6.46, 25.41], [-3.44, 8.29, 23.45], [0.21, 0.95, 23.46], [0.81, 2.82, 21.45], [-4.05, 6.41, 21.48], [-3.45, 8.26, 19.58], [0.21, 1.06, 19.54], [-1.61, 7.68, 29.28], [-0.39, 5.23, 29.27], [0.21, 7.07, 27.37], [-2.22, 5.84, 27.37], [-1.61, 7.68, 25.36], [-0.39, 5.23, 25.41], [0.22, 7.07, 23.45], [-2.22, 5.84, 23.44], [-1.6, 7.68, 21.4], [-0.34, 5.24, 21.5], [0.23, 7.11, 19.58], [-2.16, 5.82, 19.6], [-0.39, 11.35, 29.28], [0.82, 8.9, 29.27], [1.43, 10.74, 27.37], [-1.0, 9.51, 27.37], [-0.4, 11.35, 25.36], [0.82, 8.9, 25.41], [1.43, 10.74, 23.46], [-1.0, 9.52, 23.44], [-0.36, 11.35, 21.45], [0.82, 8.95, 21.49], [1.44, 10.73, 19.49], [-1.06, 9.54, 19.6], [-2.82, 4.01, 29.28], [4.47, 7.68, 29.27], [-1.0, 3.4, 27.37], [2.64, 8.29, 27.37], [-2.82, 4.01, 25.36], [4.47, 7.68, 25.41], [-1.0, 3.4, 23.45], [2.64, 8.29, 23.46], [-2.85, 4.01, 21.46], [4.47, 7.68, 21.46], [-1.11, 3.43, 19.58], [2.64, 8.18, 19.55], [2.04, 6.46, 29.28], [3.25, 4.0, 29.27], [3.86, 5.85, 27.37], [1.43, 4.62, 27.37], [2.03, 6.46, 25.36], [3.25, 4.01, 25.41], [3.86, 5.85, 23.45], [1.43, 4.62, 23.47], [2.03, 6.43, 21.45], [3.19, 4.0, 21.5], [3.95, 5.82, 19.6], [1.43, 4.62, 19.49]], "largest_force_eV_per_A": 0.019}, "run_times": ["structure search with the learned potential PET-MAD and D3 (138 atoms): 247 s on 16 vCPUs (AMD EPYC).", "r²SCAN+rVV10 relaxation of a slab in our DFT code, 7 runs (60 to 138 atoms): 45 to 271 s each on 16 vCPUs (AMD EPYC, Intel Xeon).", "r²SCAN+rVV10 single point of a slab in our DFT code, 7 runs (60 to 138 atoms): 36 to 353 s each on 16 vCPUs (AMD EPYC, Intel Xeon)."]}